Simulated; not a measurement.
{"subject": "InAs with Ge on 3.7% of the In sites (6.6×10²⁰ cm⁻³)", "series": ["Dopants on 3.7% of the In sites of InAs (6.6×10²⁰ cm⁻³)", "Ge on In in InAs"], "host": {"name": "InAs", "space_group": "F-43m", "conventional_vectors_ang": {"a": [6.082, 0.0, 0.0], "b": [0.0, 6.082, 0.0], "c": [0.0, 0.0, 6.082]}, "about": "Its lattice was relaxed beforehand in our DFT code, with r²SCAN+rVV10.", "conduction_edge_at": "Γ", "valence_edge_at": "Γ"}, "cell": {"about": "One neutral dopant in a periodic cell with the undoped lattice, so the dopants form an ordered array, all of them substitutional, with no pairs, clusters or compensating defects. It doesn't show whether so much can be dissolved, or how much of it would be active in a real sample. In particular, one neutral dopant can't form a negative DX centre by taking another's electron.", "formula": "In26As27Ge", "nearest_dopants_apart_ang": 12.9, "vectors_ang": [[0.0, 9.123, 9.123], [9.123, 0.0, 9.123], [9.123, 9.123, 0.0]]}, "structure": {"method": "r²SCAN in VASP 6.6.1 (our patched build), on a k-mesh of 3×3×3, through Γ, with our own optimiser. PBEsol first relaxed 6 starts with no symmetry in a cell of 64 atoms: the dopant on its site, with its neighbours moved out or in, with a bond broken in either of two ways, and shaken. r²SCAN then relaxed the lowest few there, each with the symmetry that it nearly had, and the best once more with no symmetry and a bond stretched. The lowest, and up to three others that might be lower at this concentration, were then relaxed in this cell. A form with less symmetry is taken only if it's lower by about 0.03 eV. In r²SCAN, a dopant whose valence differs from the replaced atom's began with a moment, and unless one is given lost it, or was lower without it. A hybrid's own relaxation, which wasn't run, might trap a carrier that this leaves free.", "site": "In site, beside 4 As", "point_group": "-43m", "keeps_the_site's_symmetry": true, "dopant's_move_ang": 0.0, "bonds_ang": ["As 2.530", "As 2.530", "As 2.530", "As 2.530"], "the_replaced_atom's_bonds_ang": ["As 2.634", "As 2.634", "As 2.634", "As 2.634"], "atoms_near_the_dopant_ang": ["Ge 0.000 0.000 0.000", "As 1.461 -1.461 -1.461", "As -1.461 1.461 -1.461", "As -1.461 -1.461 1.461", "As 1.461 1.461 1.461"]}, "lattice_strain": {"method": "r²SCAN in VASP 6.6.1 (our patched build): the doped cell's stress, less the undoped cell's and corrected for the plane waves' cutoff and the forces left on its atoms, over the host's stiffness. This is the strain that would free the cell, to first order, averaged over the dopant's orientations. It includes the free carriers' own effect. The bands below are at the undoped lattice, and the gap's further change is the undoped host's under this strain, in r²SCAN.", "known_error": "Against measured lattices, for 17 dopants in Si, Ge, diamond, GaAs, GaSb and two oxides, the median error in the strain over the dopants' density was 0.25 Å³, or 9%, with every sign right, which passed our check. In those oxides, Nb's in SrTiO₃ was 1% too large, and Sn's in In₂O₃ 37% too small. It has no layered host. ", "mean_linear_strain_percent": -0.066, "linear_strain_over_the_dopants'_density_ang3": -1.01, "gap's_further_change_eV": 0.011}, "bands": {"method": "Each method is a self-consistent run in VASP 6.6.1 (our patched build) on the structure above, with a Gaussian smearing of 0.08 eV and no spin–orbit coupling. Our own script unfolds its orbitals by projecting them on the host's Bloch states. A doped cell's band edge is where most of the weight of the host's edge state has gone, so the dopant's own states may lie in the gap beyond it. Where the dopant splits degenerate states, an edge or valley is the mean of those that fold onto one k-point of the cell. Changes are from the same cell with no dopant, and an edge's own shift is against the mean potential at the cores of the host's atoms beyond the dopant's neighbours. A share on an atom is that of the weight within all the atoms' spheres. Carriers count as free where over half of their orbital (or 35%, if that gives a whole number of them) lies on the host's few states nearest the edge, or nearly all on its nearest dozen, and the edge itself holds some. Two filled orbitals that share one such state evenly count as one. The plane waves reach 430 eV, with the PAW files As_GW, Ge_d_GW and In_d_GW. The undoped host's Fermi surface for that many carriers comes from fine k-meshes of its primitive cell, in the same method, at 0 K, and gives the rigid bands' values. The unfolded band's shift and slope at 4 pairs of k-points then give the values with the dopant, and those with the same carriers in a uniform background in its place. Those points lie away from the array's Bragg planes, on HSE06's surface for the nearest of 0.5, 1, 2 or 3 carriers in the cell. An ordered array also slows an orbital just by mixing in the host's states that it folds nearby, as a random alloy wouldn't. So the slope is divided by that which the same mixture of up to 14 of the nearest would have in the rigid bands. The Fermi level and the edges keep the array's repulsion between those states, except among nearly level ones, whose mean is taken. The optical mass is ne²/ε₀ωp², with ωp unscreened, so a measured plasma edge lies lower by about √ε∞. It has no enhancement by phonons. None of these functionals has the carriers' dynamical screening, which narrows a real doped crystal's gap, and only the hybrid has part of their exchange. The absorption edge is the lowest vertical transition that the carriers don't block, whether or not it's allowed, with no excitons or band tails. The band that holds no carriers is taken to shift as its edge does.", "known_error": "The masses missed our check against measured plasma energies: for 10 pairs of host and dopant, HSE06's median error was 32%, and the meta-GGAs' 19 to 34%. In HSE06, Mo in In₂O₃ got no mass, and counts as a miss. P in Ge was within 1%, Sn in In₂O₃ about 10% too light, C in GaAs 45% too heavy, and Nb in SrTiO₃ 65% too light. Two labs' masses for Al in ZnO themselves differ by a factor of 1.8. The rise of the absorption edge, or of the Fermi level over the valence edge, missed our check: for 10 donors in oxides and GaN, HSE06's was always above the measured one, by a median of 0.24 eV, or 82%, and the meta-GGAs' by 0.23 to 0.29 eV. It had the right order in 39 of the 41 pairs of one lab's samples that differ by over 0.05 eV. The gap's narrowing by carriers missed our check: for Si in β-Ga₂O₃ and Zn in GaAs, HSE06 gave only about 12% of that inferred from measurements, and the meta-GGAs about 5%. Which of a dopant's carriers are bound, and its own levels, weren't checked against measurements, and one dopant in a cell can't be a mixture of charge states. Mo on 6.25% of In₂O₃'s In sites has no free electrons here in HSE06, though measured Mo-doped films have 2 to 5×10²⁰ cm⁻³. In our tests on F in ZnO and Al in Si, a cutoff of 620 eV with finer grids moved the meta-GGAs' change of gap, Fermi level and mass by at most 1%. For Al in 54 atoms of Si, a finer k-mesh moved HSE06's by 3%, 1% and under 1%. The array's shape matters. For 147 dopants in two shapes of cell, scaled to one concentration, r²SCAN's change of gap differed by a median of 0.012 eV (28% of it), and for one in ten by over 0.04 eV, or more than its own size. Between two shapes of cell, for 120 donors and acceptors in r²SCAN, the dopant's effect on the Fermi level differed by a median of 0.006 eV (2% of its depth), and for one in ten by over 0.04 eV (9%). Its effect on the mass differed by under 4% of the mass for nine in ten.", "HSE06, a screened hybrid": {"k_mesh": "2×2×2, through Γ", "spin": "It was run without spin.", "outcome": "Each dopant gives 1 free electron to the host's conduction band, or 6.6×10²⁰ cm⁻³.", "undoped_gap_eV": 0.399, "gap_change_eV": -0.269, "conduction_edge": {"shift_eV": -0.312, "weight_kept_percent": 80, "on_the_dopant_percent": 7.8, "split_between": [{"shift_eV": -0.312, "weight_percent": 79}, {"shift_eV": 0.614, "weight_percent": 19}]}, "valence_edge": {"shift_eV": -0.043, "weight_kept_percent": 98, "on_the_dopant_percent": 0.3}, "free_electrons": {"undoped_in_a_uniform_background": {"gap_change_eV": -0.038, "fermi_level_above_the_conduction_edge_eV": 1.402, "absorption_edge's_rise_eV": 1.455, "optical_mass_in_electron_masses": 0.23, "unscreened_plasma_energy_eV": 1.99}, "undoped_with_rigid_bands": {"fermi_level_above_the_conduction_edge_eV": 1.391, "absorption_edge's_rise_eV": 1.482, "optical_mass_in_electron_masses": 0.232, "unscreened_plasma_energy_eV": 1.98, "states_at_the_fermi_level_per_eV_cm3": 3.3e+21}}, "notes": ["We couldn't follow the unfolded band at the sampled k-points, where the dopant mixes strongly with it or another band crosses it, so it's given no Fermi level or mass."]}, "r²SCAN, a meta-GGA": {"k_mesh": "6×6×6, through Γ", "spin": "It was run without spin.", "outcome": "Each dopant gives 1 free electron to the host's conduction band, or 6.6×10²⁰ cm⁻³.", "gap_change_eV": -0.206, "conduction_edge": {"shift_eV": -0.243, "weight_kept_percent": 82, "on_the_dopant_percent": 6.6, "split_between": [{"shift_eV": -0.243, "weight_percent": 81}, {"shift_eV": 0.627, "weight_percent": 17}]}, "valence_edge": {"shift_eV": -0.037, "weight_kept_percent": 98, "on_the_dopant_percent": 0.3}, "free_electrons": {"undoped_in_a_uniform_background": {"gap_change_eV": -0.009, "fermi_level_above_the_conduction_edge_eV": 1.343, "absorption_edge's_rise_eV": 1.417, "optical_mass_in_electron_masses": 0.237, "unscreened_plasma_energy_eV": 1.96}, "undoped_with_rigid_bands": {"fermi_level_above_the_conduction_edge_eV": 1.344, "absorption_edge's_rise_eV": 1.428, "optical_mass_in_electron_masses": 0.237, "unscreened_plasma_energy_eV": 1.96, "states_at_the_fermi_level_per_eV_cm3": 3.5e+21}, "rigid_bands'_change_with_spin_orbit_coupling": {"fermi_level's_depth_eV": -0.002, "optical_mass_percent": 0}}, "notes": ["We couldn't follow the unfolded band at the sampled k-points, where the dopant mixes strongly with it or another band crosses it, so it's given no Fermi level or mass.", "The conduction edge has fallen below the valence edge, so the gap is inverted."]}, "TASK, a meta-GGA made for band gaps": {"k_mesh": "6×6×6, through Γ", "spin": "It was run without spin.", "outcome": "The dopant mixes so strongly with the host's conduction band that its electrons are neither clearly free nor clearly bound, so they are given no number, Fermi level or mass.", "conduction_edge": {"note": "It isn't well defined, since the dopant spreads its weight over levels that lie well apart.", "split_between": [{"shift_eV": -0.317, "weight_percent": 75}, {"shift_eV": 0.56, "weight_percent": 23}]}, "valence_edge": {"shift_eV": -0.037, "weight_kept_percent": 99, "on_the_dopant_percent": 0.3}}, "LAK, a meta-GGA made for gaps and bonding": {"k_mesh": "6×6×6, through Γ", "spin": "It was run without spin.", "outcome": "The dopant mixes so strongly with the host's conduction band that its electrons are neither clearly free nor clearly bound, so they are given no number, Fermi level or mass.", "conduction_edge": {"note": "It isn't well defined, since the dopant spreads its weight over levels that lie well apart.", "split_between": [{"shift_eV": -0.284, "weight_percent": 75}, {"shift_eV": 0.508, "weight_percent": 23}]}, "valence_edge": {"shift_eV": -0.035, "weight_kept_percent": 98, "on_the_dopant_percent": 0.3}}}, "run_times": ["PBEsol relaxation of a doped cell in VASP, 6 runs (64 atoms): 128 to 386 s each on 16 vCPUs (AMD EPYC).", "r²SCAN relaxation of a doped cell in VASP, 4 runs (54 to 64 atoms): 846 to 5,757 s each on 32 vCPUs (AMD EPYC).", "r²SCAN bands of the doped cell in VASP (54 atoms): 2,476 s on 32 vCPUs (AMD EPYC).", "r²SCAN stress of the doped cell in VASP (54 atoms): 3,591 s on 32 vCPUs (AMD EPYC).", "r²SCAN stress of the undoped cell in VASP (54 atoms): 4,797 s on 32 vCPUs (AMD EPYC).", "r²SCAN bands of the undoped cell in VASP (54 atoms): 2,633 s on 32 vCPUs (AMD EPYC).", "r²SCAN bands of the undoped cell with carriers in a uniform background in VASP (54 atoms): 2,370 s on 32 vCPUs (AMD EPYC).", "TASK bands of the doped cell in VASP (54 atoms): 2,047 s on 32 vCPUs (AMD EPYC).", "TASK bands of the undoped cell in VASP (54 atoms): 2,199 s on 32 vCPUs (AMD EPYC).", "TASK bands of the undoped cell with carriers in a uniform background in VASP (54 atoms): 2,041 s on 32 vCPUs (Intel Xeon).", "LAK bands of the doped cell in VASP (54 atoms): 1,794 s on 32 vCPUs (AMD EPYC).", "LAK bands of the undoped cell in VASP (54 atoms): 2,586 s on 32 vCPUs (AMD EPYC).", "LAK bands of the undoped cell with carriers in a uniform background in VASP (54 atoms): 1,900 s on 32 vCPUs (AMD EPYC).", "HSE06 bands of the doped cell in VASP (54 atoms): 10,567 s on 32 vCPUs (Intel Xeon).", "HSE06 bands of the undoped cell in VASP (54 atoms): 9,354 s on 32 vCPUs (Intel Xeon).", "HSE06 bands of the undoped cell with carriers in a uniform background in VASP (54 atoms): 8,385 s on 32 vCPUs (Intel Xeon)."]}